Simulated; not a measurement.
{"formula": "C15H13MnNO5", "space_group": "P-1", "property": "magnetocrystalline anisotropy and orbital moments", "method": {"name": "r²SCAN with spin–orbit coupling, in the projected form, by second variation, without the spins' canting", "program": "dft", "known_error": "On insulators with first-row d³ or high-spin d⁵ ions in our tests, it missed the measured anisotropy by up to 0.35 meV per magnetic atom. On eight of those in the DFT code, second variation missed by up to 0.13 meV, which was half of that crystal's measured value, and gave the wrong sign for one with a tiny anisotropy. r²SCAN has no unique form for spins that can tilt. On 60 random magnets with small cells, in the DFT code but with older PAW data and coarser k-meshes, the spin–orbit part in its multicollinear form, which we trust less, differed from the projected form's by a median of 21%, and had the other sign for 6."}, "notes": ["These values belong to the calculated collinear order, which may well not be the real one, and another order would have others.", "In the calculated order, spins are opposed in all of the Mn1–Mn2 pairs at 3.65 Å. An element's sites are numbered as they come in the structure. The real crystal's pattern can be another.", "The anisotropy is for 0 K, and includes the dipolar energy.", "The remaining notes are on the crystal's structure and ground state.", "Without a U, the gap in r²SCAN+rVV10 of a compound with moments on an open d shell can be several times too narrow.", "r²SCAN+rVV10 can choose the wrong magnetic order, or give one to a crystal that really has none."], "structure": {"cell": {"a": 7.309, "b": 10.172, "c": 10.779, "alpha": 114.18, "beta": 104.28, "gamma": 96.36}, "sites": [["N", "2i", 0.1793, 0.7281, 0.9227], ["H", "2i", 0.0918, 0.577, 0.4826], ["H", "2i", 0.0222, 0.6849, 0.7185], ["H", "2i", 0.032, 0.7257, 0.4474], ["H", "2i", 0.0802, 0.3127, 0.8097], ["H", "2i", 0.192, -0.005, 0.3389], ["H", "2i", 0.2374, 0.661, 0.4156], ["H", "2i", 0.2513, 0.2883, 0.4607], ["H", "2i", 0.3614, 0.5678, 0.1972], ["H", "2i", 0.2028, 0.3889, 0.0818], ["H", "2i", 0.3585, 0.0496, 0.5938], ["H", "2i", 0.3395, 0.7686, 0.1254], ["H", "2i", 0.3637, 0.5205, 0.6935], ["H", "2i", 0.4299, 0.4304, 0.0641], ["Mn", "1a", 0, 0, 0], ["Mn", "1d", 0.5, 0, 0], ["C", "2i", 0.0342, 0.4811, 0.7414], ["C", "2i", 0.0869, 0.626, 0.4095], ["C", "2i", 0.0731, 0.6327, 0.7854], ["C", "2i", 0.0932, 0.0321, 0.6432], ["C", "2i", 0.1095, -0.0034, 0.4103], ["C", "2i", 0.1096, 0.4307, 0.8409], ["C", "2i", 0.1916, 0.0637, 0.7962], ["C", "2i", 0.2015, 0.0285, 0.552], ["C", "2i", 0.2215, 0.5307, 0.9816], ["C", "2i", 0.2534, 0.6808, 0.0205], ["C", "2i", 0.3083, 0.4779, 0.088], ["C", "2i", 0.3596, 0.3818, 0.4788], ["C", "2i", 0.3682, 0.2326, 0.23], ["C", "2i", 0.4225, 0.5103, 0.6081], ["C", "2i", 0.4368, 0.3709, 0.3698], ["O", "2i", 0.0949, 0.1028, 0.8821], ["O", "2i", 0.2008, 0.1546, 0.1975], ["O", "2i", 0.2146, 0.8724, 0.9632], ["O", "2i", 0.3638, 0.049, 0.8277], ["O", "2i", 0.4803, 0.2047, 0.1559]], "relaxed_in": "r²SCAN+rVV10", "starting_structure": "a measured one from the Crystallography Open Database"}, "values": {"anisotropy_constant_MJ_per_m3": 0.0016, "anisotropy_energy_meV_per_magnetic_atom": 0.0034, "easy_axis": "[0.41 1 0.81]", "hard_axis": "[1 0.03 −0.01]", "direction_is_clear_of_the_known_error": false}, "ground_state": {"method": "r²SCAN+rVV10", "program": "dft", "energy_above_hull_meV_per_atom": 205, "magnetic_order": "ferrimagnetic", "kind_of_order_is_decided_in_this_method": false}, "notes_on_the_results": {"notes": ["Spin–orbit coupling is added to the collinear state by second variation. In r²SCAN the spin moments within atomic spheres are Mn1 4.10, Mn2 −4.16 μB. Without spin–orbit coupling, and on a rough k-mesh, the gap is about 1.2 eV.", "The easiest direction comes out as [0.41 1 0.81]. Spins along [0.36 −0.63 1] cost 0.0034 meV per magnetic atom more, and along [1 0.03 −0.01], the hardest, 0.0852. The barrier between the first two is K = 0.0016 MJ/m³. K is less than semilocal functionals usually miss by in an insulator, so which direction is easier isn't settled.", "In meV per magnetic atom, the energy along [0.36 −0.63 1] less that along [0.41 1 0.81] is made of +0.0018 from spin–orbit coupling in second variation and +0.0016 from the dipolar fields between the atoms (without a sample's shape). Half the change in each element's spin–orbit energy is N +0.0005, H +0.0000, Mn +0.0011, C −0.0003, O +0.0005. That splits what two elements cause together equally between them, and would add up to the first part if second order were exact.", "Orbital moments projected on orthogonalised (Löwdin) atomic orbitals are all under 0.002 μB.", "The dipolar part is summed over the spin density of the run without spin–orbit coupling. It leaves out each atom's field on itself, taking an atom to be all the points that lie nearest to it. With touching spheres as the atoms, it would be −0.0008 meV per magnetic atom, in place of +0.0016.", "In its projected form, r²SCAN sees the spin density only along the direction that is being tested, so a tilt of the spins away from that direction has no exchange field. Symmetry lets the spins cant when they lie along some of these directions. The projected form leaves out the energy of that canting, which can exceed the whole anisotropy, and reverse its sign. Second variation in the multicollinear form, which includes canting but can also give an ion a false anisotropy, above all one of spin ½, would make the whole energy along [0.36 −0.63 1] less that along [0.41 1 0.81] +0.0131 meV per magnetic atom, in place of +0.0034.", "The finest k-mesh has 128 points, with a smearing of 0.05 eV. The directions are compared by their free energies at that smearing. The PAW data and the cutoff, of 594 eV, are the defaults of the DFT code.", "The remaining notes are on the crystal's structure and ground state.", "Its opposed Mn moments are equal, as in an antiferromagnet, and it counts as ferrimagnetic only because no symmetry relates their sites."]}, "run_times": {"this_property": ["r²SCAN single point (70 atoms, 16 k-points, spin-polarised): 48 s on 8 vCPUs (Intel Xeon).", "NumPy and SciPy, dipolar sum over the spin density: 88 s on 8 vCPUs (Intel Xeon).", "r²SCAN single point with force-theorem magnetic anisotropy, continued from the converged state, 3 runs (70 atoms, 16 k-points, spin-polarised): from 92 s to 5.2 min (128-point k-mesh for the non-self-consistent bands) on 8 vCPUs (Intel Xeon), summing to 12 min.", "Together these used 1.9 vCPU-hours."]}}